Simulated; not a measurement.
{"formula": "SrHgF5", "space_group": "C2/c", "property": "effective masses", "method": {"name": "r²SCAN without spin–orbit coupling or phonons, as the bare bands' conductivity masses, averaged over each edge's carriers at 300 K", "program": "The DFT code and BoltzTraP2 26.3.1"}, "notes": ["A carrier's mass is the harmonic mean over directions.", "The distance to the next band is the least at one k-point, among the states within 0.1 eV of the edge.", "The moments are held in their order, which a real crystal may have lost at 300 K. Another order, even of nearly the same energy, can halve or double a heavy mass.", "Values are capped at 50 mₑ. A heavier mass is only rough, and the interpolation's noise can make it far too light.", "The remaining notes are on the crystal's structure and ground state.", "r²SCAN can choose the wrong magnetic order, or give one to a crystal that really has none."], "caution": "Some of these results are doubtful; see the notes after them.", "values": {"electron_mass_mₑ": 10, "electron_masses_by_direction_mₑ": {"along c": 9.3, "along b": 9.9, "normal to the bc plane": 13}, "electron_density_of_states_mass_mₑ": 11, "effective_density_of_conduction_states_at_300_K_per_cm3": 8.7e+20, "distance_to_the_next_conduction_band_of_its_spin_eV": 0.0, "hole_mass_mₑ": 3.3, "hole_masses_by_direction_mₑ": {"along c": 1.2, "along b": 10, "normal to the bc plane": "over 50"}, "hole_density_of_states_mass_mₑ": 7.3, "effective_density_of_valence_states_at_300_K_per_cm3": 4.9e+20, "distance_to_the_next_valence_band_of_its_spin_eV": 0.18}, "structure": {"cell": {"a": 9.823, "b": 7.016, "c": 8.52, "beta": 115.78}, "sites": [["Sr", "4e", 0, 0.4597, 0.25], ["Hg", "4a", 0, 0, 0], ["F", "4e", 0, 0.1143, 0.25], ["F", "8f", 0.002, 0.3107, 0.972], ["F", "8f", 0.2299, 0.0048, 0.616]], "relaxed_in": "r²SCAN", "starting_structure": "a calculated one from the Alexandria database"}, "ground_state": {"method": "r²SCAN", "program": "dft", "energy_above_hull_meV_per_atom": 62, "magnetic_order": "antiferromagnetic"}, "notes_on_the_results": {"notes": ["Holes: 1.23 mₑ along c, 10.4 along b and 1100 normal to the bc plane, with a harmonic mean of 3.30. Their density-of-states mass, with all bands and valleys, is 7.29 mₑ. At the edge's own wavevector, the next band of its spin lies 0.22 eV lower. Among the states within 0.1 eV of the edge, that vertical distance falls to about 0.18 eV.", "The gap of these bands, 0.33 eV, is well under HSE06's, 1.30, so their edges may be other states than the real ones, or have other shapes.", "The magnetic cell is twice as large as the crystal's primitive cell. That folds the bands, so the next band can be the same one, brought from another wavevector.", "The remaining notes are on the crystal's structure and ground state.", "The crystal's relaxation moved far from the starting structure.", "In r²SCAN, a gap as narrow as this crystal's is often half the real one, or less."], "on_the_method": {"known_error": "We have no test on magnets or on bands as narrow as its electrons' and holes', whose masses depend strongly on the functional, and whose real carriers often hop as small polarons."}}, "run_times": {"this_property": ["r²SCAN single point with band energies, 5 runs (28 atoms, 192 k-points, spin-polarised): from 2.2 min (bands at 1 k-point) to 4.7 min (bands at 320 k-points) on 16 vCPUs (Intel Xeon), summing to 16 min.", "BoltzTraP2, band interpolation and Boltzmann transport (28 atoms, 10 bands, 320 irreducible k-points): 5 s on 4 vCPUs (AMD EPYC).", "Together these used 4.2 vCPU-hours."]}}